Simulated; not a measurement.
{"formula": "MnSnF6", "space_group": "R-3", "property": "orbital make-up of the electronic states", "method": {"name": "r²SCAN+U (U = 1.7 eV on Mn), with Löwdin's projections of the states", "program": "our DFT code", "known_error": "In our tests on eleven compounds of Cr to Ni, VASP's U, which acts on other orbitals than our DFT code's, gave the d states 1 to 9 points more of the valence edge, in one made the lowest empty state another band's, and moved the d states' centre up by up to 0.4 eV and the anion's p down by up to 0.6 in the five where those were compared, while another choice of orbitals often changes a share by 10 to 60% of itself."}, "notes": ["Our DFT code projects the states on free atoms' orbitals, made orthogonal by Löwdin's method, and our own script averages over energy, so counts and shares are approximate.", "A shell's centre is the mean energy of the middle 80% of its filled states, over all its element's atoms, and its marks are the means around their 10% and 90% points. Its count includes its share of the bonds, so a formally empty shell has one too.", "What a shell has below the lowest energy that is counted, as in the 2s bands of N, O and F, is left out, so its count can be short.", "Energies are from the valence-band top, and states are counted down to −12 eV, or −17 for Sn 5s. A shell may have gaps between its marks, so its centre is a mean and needn't be a level. Weight in a distant band can pull a mark far out, and the centre too.", "The U lowers the filled states of the shell that it acts on and raises the empty ones, so these figures depend on its size.", "The shares of the highest filled and the lowest empty state are means over any states that are degenerate with them. Those within 0.3 eV can differ, since a flatter band nearby can outweigh that state.", "These states are calculated without spin–orbit coupling, which would split Sn 5p.", "The remaining notes are on the crystal's structure and ground state.", "In our tests on five chlorides and bromides, the gap in r²SCAN with a U was up to 1.5 eV too narrow. We have tested no fluoride, whose gap may be several eV too narrow.", "r²SCAN+U can choose the wrong magnetic order, or give one to a crystal that really has none."], "caution": "Some of these results are doubtful; see the notes after them.", "structure": {"cell": {"a": 5.292, "c": 14.322}, "sites": [["Mn", "3a", 0, 0, 0], ["Sn", "3b", 0, 0, 0.5], ["F", "18f", 0.0119, 0.3845, 0.2468]], "relaxed_in": "r²SCAN+U (U = 1.7 eV on Mn)", "starting_structure": "a calculated one from the Open Quantum Materials Database"}, "values": {"filled_shells": {"Mn 3d": {"electrons_per_atom": 5.1, "centre_eV": -1.51, "lower_mark_eV": -4.9, "upper_mark_eV": -0.2}, "Sn 5s": {"electrons_per_atom": 0.5, "centre_eV": -8.22, "lower_mark_eV": -8.3, "upper_mark_eV": -6.7}, "Sn 5p": {"electrons_per_atom": 0.6, "centre_eV": -5.77, "lower_mark_eV": -6.4, "upper_mark_eV": -4.0}, "F 2p": {"electrons_per_atom": 5.7, "centre_eV": -4.22, "lower_mark_eV": -6.3, "upper_mark_eV": -3.2}}, "shares_within_0.3_eV_of_the_valence_band_top_percent": {"Mn 3d": 73, "F 2p": 22, "Sn 5s": 1, "Sn 5p": 1, "the rest": 3}, "shares_within_0.3_eV_of_the_conduction_band_bottom_percent": {"Sn 5s": 43, "F 2p": 15, "Sn 5p": 1, "the rest": 41}, "shares_of_the_highest_filled_state_percent": {"Mn 3d": 71, "F 2p": 27, "the rest": 2}, "shares_of_the_lowest_empty_state_percent": {"Sn 5s": 42, "F 2p": 13, "the rest": 45}}, "ground_state": {"method": "r²SCAN+U", "program": "our DFT code", "energy_above_hull_meV_per_atom": 0, "magnetic_order": "antiferromagnetic"}, "notes_on_the_results": {"notes": ["The rest of the states lies in shells that aren't named, such as most elements' outer s, or in no orbital, as between the atoms. At the conduction-band bottom it is so large that the named shells are a poor description. Most metals' empty p shells aren't projected on, so their neighbours' counts and shares take in part of that weight.", "The remaining notes are on the crystal's structure and ground state.", "The crystal's relaxation began in space group P-1 with 8 atoms in the primitive cell, and ended within 0.03 Å of the higher symmetry of space group R-3."]}, "run_times": {"this_property": ["Our DFT code, r²SCAN+U single point with density of states (16 atoms, 100 k-points, 770-point k-mesh for the density of states, spin-polarised): 58 s on 16 vCPUs (AMD EPYC)."]}}